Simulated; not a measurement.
{"formula": "Ga3AlP4", "space_group": "P-43m", "property": "quasiparticle band gap", "method": {"name": "G₀W₀ from r²SCAN, without phonons or spin–orbit coupling, but for the values that name the coupling", "program": "dft", "known_error": "In our tests on 44 semiconductors without heavy atoms, none an oxide, G₀W₀ from r²SCAN missed the measured band gap by 0.15 eV on average, and was more often too wide."}, "notes": ["For the gap with spin–orbit coupling, each band edge is moved as the coupling moves it in r²SCAN.", "The DFT code gives the quasiparticle levels, and our own scripts extrapolate them in plane waves and k-points and interpolate them onto a denser mesh of k-points.", "Coordinates of k are in the reciprocal axes of the conventional cell."], "structure": {"cell": {"a": 5.46}, "sites": [["Ga", "3c", 0, 0.5, 0.5], ["Al", "1a", 0, 0, 0], ["P", "4e", 0.25, 0.25, 0.25]], "relaxed_in": "r²SCAN", "starting_structure": "an ordered model of a disordered alloy, made by putting other elements into a structure from the Materials Project or the Crystallography Open Database and relaxing it with the learned potential PET-OMat"}, "values": {"band_gap_eV": 2.46, "gap_type": "indirect, but nearly direct", "valence_top_at": "Γ", "conduction_bottom_at": "near k = (0.07, 0, 0)", "least_direct_gap_eV": 2.49, "least_direct_gap_at": "Γ", "numerical_error_eV": 0.06, "quasiparticle_weight_at_valence_top": 0.78, "quasiparticle_weight_at_conduction_bottom": 0.8, "gap_between_the_same_states_in_r²SCAN_eV": 1.9, "gap_between_the_same_states_with_bare_exchange_eV": 7.2, "band_gap_with_spin_orbit_eV": 2.43, "least_direct_gap_with_spin_orbit_eV": 2.47}, "ground_state": {"method": "r²SCAN", "program": "dft", "energy_above_hull_meV_per_atom": 3, "band_gap_eV": 1.88, "magnetic_order": "none"}, "notes_on_the_results": {"notes": ["At their nearest, the two edges' k-points lie 0.08 Å⁻¹ apart.", "On 54 k-points, with the screening and the empty bands cut off at 100 eV, G₀W₀'s gap is an unconverged 2.28 eV. Extrapolating the mesh, from 32 and 54 points, changes that by 0.00 eV. Extrapolating the basis, by runs with harder PAW files and cutoffs of up to 400 eV on a coarser mesh, and by a remainder that is fitted to higher cutoffs in small cells, changes it by +0.18 eV. An edge lies between the mesh's points, where the correction is interpolated. The numerical error is about ±0.06 eV, mostly from the basis."]}, "run_times": {"this_property": ["G₀W₀@r²SCAN quasiparticle energies with their ground state, 6 runs (8 atoms): from 11 s (2 k-points, 401 bands, 100 eV screening cutoff) to 40 s (2 k-points, 1,597 bands, 260 eV screening cutoff) on 4 vCPUs (Intel Xeon), summing to 3.0 min.", "G₀W₀@r²SCAN quasiparticle energies with their ground state (8 atoms, 2 k-points, 3,004 bands, 400 eV screening cutoff): 33 s on 16 vCPUs (AMD EPYC).", "r²SCAN single point with band energies, 2 runs (8 atoms, 54 k-points): 6 s (bands at 1 k-point) and 11 s (bands at 8 k-points) on 4 vCPUs (Intel Xeon).", "r²SCAN+SOC single point with band energies (8 atoms, 54 k-points, with a search for the band edges over many further k-points): 6 s on 16 vCPUs (AMD EPYC).", "Together these used 23 vCPU-minutes."]}}